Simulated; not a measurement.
{"fragment": "O", "formula": "O", "covered_by": "O*, 18 in the cell, or 14.5 a nm²", "face": "tetragonal MoSi₂(112)", "about": "Part of a network of reactions for the thermal atomic layer deposition of MoSi2 on itself. The slab was cut from the crystal at rev-vdW-DF2's lattice (a = 3.215, c = 7.867 Å), and is 8.3 Å thick, with its lowest 57% of atoms held and Si outermost. In rev-vdW-DF2 it had the lowest surface energy of 19 endings of 9 low-index faces that aren't polar, each in its smallest cell, at chemical potentials midway between those of the film's equilibria with its two neighbouring solids. In rev-vdW-DF2's tests of this slab with Cl, CO and an adatom, a finer k-mesh than the energies' moved an energy of adsorption by up to 0.02 eV (1.8%), a wider cell (where the site was the same) by 0.03 eV (2.3%), and more held layers by 0.09 eV (7.4%), where the percentages are of those energies' mean size. Its outer atoms shift off their symmetric places, in patterns that lie within 0.02 eV a cell of one another. The film is taken to be this form of the crystal, though it may grow in another, or be amorphous.", "method": "Plane-wave PAW DFT in our DFT code. rev-vdW-DF2 made the structures and vibrations, from starts that learned potentials proposed, and r²SCAN+rVV10, optB88-vdW and RPBE are single points on those structures. optB88-vdW is close kin to rev-vdW-DF2, so their agreement shows little. RPBE has no dispersion, so it binds large fragments too weakly, to the slab and to each other. A star marks what is adsorbed. Energies are electronic, with no zero-point energy unless they say so. PET-MAD ran with D3 dispersion. The slab is Mo24Si60, with its lowest 48 atoms held, in a cell of 1.24 nm² by 22.5 Å, with a dipole correction. Its k-mesh is 2×2 shifted for structures and 3×3 for energies, which are extrapolated from a Gaussian smearing of 0.2 eV. Each energy had a search for lower electronic states. rev-vdW-DF2's also tested for a magnet, and the other methods have spin only where it found one. In a bond or a structure the slab's atoms are marked (s) and the layer's (l), and z is from the slab's highest atom under the layer alone. Atoms count as bonded within 1.22 times the sum of their covalent radii plus 0.1 Å, and hollows of different stacking aren't told apart. Wavenumbers are with the slab held still, so by the reduced mass the stretch of a bond to one of its atoms is too low, by up to about half where that atom is much the lighter. The layer is held still too, so the stretch of a heavy atom's bond to one of its light atoms can be several times too low. The layer's copies are spectators, and whatever the equation names is added to them. Every structure has that same count, which stay whole on the slab but are arranged anew, and its energy is taken against the layer alone, as its own search arranged it, which needn't be the lowest way. What is added can squeeze the spectators into the rest of a small cell, which can cost more than on a wide face at this coverage. Only a metal atom that is added, bare or in a complex, may bond to spectators, and not if one of its ligands is their like. Any other bond to one counts as another species, and so as another step. Whether such a layer would form, or last at a process's temperature, isn't tested here.", "the_layer_alone_in_rev-vdW-DF2": {"copies_by_their_bonds": {"O to 2 Si": 11, "O to 1 Mo and 2 Si": 6, "O to 1 Mo and 1 Si": 1}, "it_rebuilds_the_face": "It moves atoms of the slab by up to about 1.6 Å."}, "known_errors": ["Against 9 binding energies of H, O and small molecules on Ru, Rh and Ir, derived from measurements, the mean absolute error was 0.33 eV (29% of the mean size) in rev-vdW-DF2, 0.49 (43%) in r²SCAN+rVV10, 0.33 (29%) in optB88-vdW and 0.29 (25%) in RPBE. In rev-vdW-DF2, all of them were too strong. RPBE's error is mostly that of NH₃ and two alkanes, which it binds too weakly or not at all. In rev-vdW-DF2, 7 differences between them of over 0.2 eV (0.61 on average) were 25% off, and 100% had the right sign. So rev-vdW-DF2 missed our pass mark (0.2 eV and 25%, with differences under 50% off and 85% right in sign). Trends between faces are barely tested. No measured case had a halogen, a precursor or a large ligand, or was on Mo or a compound.", "That check is of clean faces. Among spectators only two values were checked, water's binding among O on Ru and CO's barrier to burning among O on Rh (with 0.44 of a layer, against the measured 0.5), and the mean absolute error was 0.18 eV (20% of the mean size) in rev-vdW-DF2, 0.33 (37%) in r²SCAN+rVV10, 0.18 (21%) in optB88-vdW and 0.27 (30%) in RPBE. These are too few for a pass.", "A lower arrangement may exist. A fragment that is no step's reactant has seldom had such a start.", "Of 161 random states and tops on covered faces, a search twice as long from another seed found one lower by over 0.1 eV for 29 (18%), by 1.12 eV at most, and only a higher one for 25. It found one for 1 of the 2 that had none.", "In 14 random cases with no spin in the narrower cells, VASP's r²SCAN+rVV10 gave the saddles' heights over their two ends within 0.008 eV of this program's on average (1.0% of their mean size), and 0.04 eV at worst."], "search": "The learned potential PET-MAD relaxed 56 starts, and then 32 changes to the lowest. Some were set aside, as one of the slab's atoms left its site (9 starts). Another learned potential relaxed the lowest again. DFT relaxed 2 of the proposed structures.", "reaction": "H2O(g) → O* + H2(g)", "its_energy_eV": {"covered": {"rev-vdW-DF2": -0.82, "r²SCAN+rVV10": -0.91, "optB88-vdW": -0.98, "RPBE": -0.38, "range": "0.60 eV, 78% of their mean size (0.16 eV without RPBE)", "signs": "agree"}, "clean": {"rev-vdW-DF2": -0.89, "r²SCAN+rVV10": -0.9, "optB88-vdW": -1.02, "RPBE": -0.46}}, "rise_from_the_clean_face_eV": {"rev-vdW-DF2": 0.07, "r²SCAN+rVV10": -0.01, "optB88-vdW": 0.04, "RPBE": 0.09, "range": "0.10 eV, of values near zero (0.08 eV without RPBE)", "signs": "too near zero to tell"}, "in_rev-vdW-DF2": {"bonded": "O to 1 Mo and 2 Si", "bonded_on_the_clean_face": "O to 1 Mo and 2 Si", "bonds_to_the_slab_Å": {"O1–Si(s)": [1.66, 1.88], "O1–Mo(s)": [2.27]}, "bader_charge_e": -1.56, "work_function_eV": {"the_layer_alone": 6.2, "with_it": 6.27}, "wavenumbers_cm-1": "307 420 656", "to_the_nearest_spectators_Å": ["O1–O(l) 2.76", "O1–O(l) 2.83", "O1–O(l) 2.84"], "structure_Å": "O1 0.00 0.00 -1.04; Si(s) -0.53 0.80 -2.66; Mo(s) 1.89 -0.13 -2.30; Si(s) -0.41 -1.58 -0.79; O(l) -2.29 0.27 0.47; O(l) 0.37 -2.40 0.41; O(l) -2.04 -1.91 -0.59"}, "notes_on_the_results": {"doubts": ["O*, with the layer, moves an atom of the slab by about 1.9 Å, so it doesn't simply lie on the face as that was cut."]}, "run_times": ["a search for a fragment's layers with the learned potential PET-MAD (105 atoms): 2,355 s on 16 vCPUs (AMD EPYC).", "anneals by molecular dynamics, and relaxations with a learned potential, and not DFT, 2 runs (102 to 103 atoms): 101 to 125 s each on one shared H100.", "relaxations with a learned potential, and not DFT, 3 runs (102 to 103 atoms): 1 to 2 s each on one shared H100.", "rev-vdW-DF2 relaxation of a slab in our DFT code, 10 runs (102 to 103 atoms): 27 to 140 s each on 16 vCPUs (AMD EPYC, Intel Xeon).", "rev-vdW-DF2 single point on a slab in our DFT code, with a search for lower electronic states, 5 runs (102 to 103 atoms): 20 to 368 s each on 16 vCPUs (AMD EPYC).", "a search for a fragment's poses with the learned potential PET-MAD (85 atoms): 87 s on 16 vCPUs (AMD EPYC).", "a search for a fragment's poses among spectators with the learned potential PET-MAD (103 atoms): 693 s on 16 vCPUs (Intel Xeon).", "r²SCAN+rVV10 single point on a slab in our DFT code, with a search for lower electronic states, 2 runs (102 to 103 atoms): 307 to 393 s each on 16 vCPUs (Intel Xeon).", "optB88-vdW single point on a slab in our DFT code, with a search for lower electronic states, 2 runs (102 to 103 atoms): 66 to 81 s each on 16 vCPUs (AMD EPYC, Intel Xeon).", "RPBE single point on a slab in our DFT code, with a search for lower electronic states, 2 runs (102 to 103 atoms): 27 to 66 s each on 16 vCPUs (AMD EPYC, Intel Xeon).", "rev-vdW-DF2 force constants of an adsorbate by finite differences in our DFT code (103 atoms): 168 s on 16 vCPUs (Intel Xeon)."]}